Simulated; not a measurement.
{"formula": "CsKZrSe3", "space_group": "C2/c", "property": "orbital make-up of the electronic states", "method": {"name": "r²SCAN+rVV10, with Löwdin's projections of the states", "program": "our DFT code", "known_error": "In our tests on 61 crystals, our DFT code and VASP agreed within 0.05 eV on a centre and 1 point on a share nine times in ten, but another choice of orbitals often changes a share by 10 to 60% of itself, and typically moves a centre by 0.1 eV, or by 0.3 for an early metal's d and 0.7 for a metal's p."}, "notes": ["Our DFT code projects the states on free atoms' orbitals, made orthogonal by Löwdin's method, and our own script averages over energy, so counts and shares are approximate.", "A shell's centre is the mean energy of the middle 80% of its filled states, over all its element's atoms, and its marks are the means around their 10% and 90% points. Its count includes its share of the bonds, so a formally empty shell has one too.", "Energies are from the valence-band top, and states are counted down to −17 eV. A shell may have gaps between its marks, so its centre is a mean and needn't be a level. Weight in a distant band can pull a mark far out, and the centre too.", "The shares of the highest filled and the lowest empty state are means over any states that are degenerate with them. Those within 0.3 eV can differ, since a flatter band nearby can outweigh that state.", "The rest of the states lies in shells that aren't named, such as most elements' outer s, or in no orbital, as between the atoms. Most metals' empty p shells aren't projected on, so their neighbours' counts and shares take in part of that weight.", "The empty d shell of Cs isn't projected on, so the other atoms' shares take in part of that weight.", "These states are calculated without spin–orbit coupling, which would split Cs 5p and Se 4p.", "The remaining notes are on the crystal's structure and ground state.", "The gap in r²SCAN+rVV10 is typically 20 to 30% too narrow, by our tests."], "structure": {"cell": {"a": 7.657, "b": 15.474, "c": 7.197, "beta": 104.1}, "sites": [["Cs", "4e", 0, 0.254, 0.25], ["K", "4e", 0, 0.5893, 0.25], ["Zr", "4e", 0, 0.9527, 0.25], ["Se", "4e", 0, 0.7911, 0.25], ["Se", "8f", 0.2222, 0.0445, 0.5053]], "relaxed_in": "r²SCAN+rVV10", "starting_structure": "a calculated one from the Alexandria database"}, "values": {"filled_shells": {"Cs 5p": {"electrons_per_atom": 6.0, "centre_eV": -8.06, "lower_mark_eV": -8.2, "upper_mark_eV": -7.9}, "K 3p": {"electrons_per_atom": 6.0, "centre_eV": -13.38, "lower_mark_eV": -13.5, "upper_mark_eV": -13.1}, "Zr 4d": {"electrons_per_atom": 2.7, "centre_eV": null, "lower_mark_eV": null, "upper_mark_eV": -1.2}, "Se 4p": {"electrons_per_atom": 4.9, "centre_eV": -1.65, "lower_mark_eV": -2.9, "upper_mark_eV": -0.5}}, "shares_within_0.3_eV_of_the_valence_band_top_percent": {"Se 4p": 93, "Zr 4d": 2, "the rest": 4}, "shares_within_0.3_eV_of_the_conduction_band_bottom_percent": {"Zr 4d": 74, "Se 4p": 15, "the rest": 11}, "shares_of_the_highest_filled_state_percent": {"Se 4p": 97, "Zr 4d": 1, "the rest": 3}, "shares_of_the_lowest_empty_state_percent": {"Zr 4d": 71, "Se 4p": 16, "the rest": 13}}, "ground_state": {"method": "r²SCAN+rVV10", "program": "our DFT code", "energy_above_hull_meV_per_atom": 26, "magnetic_order": "none"}, "notes_on_the_results": {"notes": ["Part of Zr 4d lies far down, among the s bands, which pull its lower mark down to −7.8 eV, and can pull its centre too, which comes out at −2.32 eV, so neither is given as a value.", "The highest energy at which Cs 5p holds most of the states is −7.87 eV, and the next band begins 4.45 eV above that. The highest energy at which K 3p holds most of the states is −13.32 eV, and the next band begins 0.90 eV above that."]}, "run_times": {"this_property": ["Our DFT code, r²SCAN+rVV10 single point with density of states (12 atoms, 4×4×4 k-mesh, 648-point k-mesh for the density of states): 62 s on 16 vCPUs (Intel Xeon)."]}}